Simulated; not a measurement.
{"formula": "Mn2Pd4GaSn", "space_group": "R-3m", "property": "magnetic ground state among collinear orders", "method": {"name": "r²SCAN", "program": "dft", "known_error": "On metals of V to Ni other than oxides and halides in our tests, it told rightly whether a magnet has a net moment or is an antiferromagnet in 82 of 96, made strong magnets' net moments 14% too large on average, and gave moments to 13 of 22 that have no magnetic order. Its competing phases and elements may have used any of our builds. Put on one zero, their energies agreed within 0.13 meV per atom in nine of ten, but about one magnetic run in fifty ended in another state."}, "notes": ["The moments are spins alone, and a site's is that within a sphere whose radius is about 0.4 of its atom's shortest bond.", "A label such as Pd1 counts that element's sites, in the structure's order.", "The values with spin–orbit coupling rest on a further run, with no atom moved and the spins started along c. All the others leave it out.", "Moments that are too large can reverse the polarisation's sign, as they do in iron.", "In our tests r²SCAN made most magnetic metals' net moments too large, a few by over half. A weak moment can be several times too large, and even a large one may not be real."], "caution": "Some of these results are doubtful; see the notes after them.", "structure": {"cell": {"a": 4.435, "c": 21.824}, "sites": [["Mn", "6c", 0, 0, 0.2503], ["Pd", "6c", 0, 0, 0.1191], ["Pd", "6c", 0, 0, 0.3714], ["Ga", "3a", 0, 0, 0], ["Sn", "3b", 0, 0, 0.5]], "relaxed_in": "r²SCAN", "starting_structure": "a calculated one, made by putting other elements into a structure from the Materials Project or the Crystallography Open Database and relaxing it with the learned potential PET-OMat"}, "values": {"magnetic_order": "ferromagnetic", "kind_of_order_is_decided_in_this_method": true, "net_moment_μB_per_formula_unit": 8.83, "magnetisation_T": 0.83, "site_moments_μB": {"Mn": 4.12, "Pd1": 0.09, "Pd2": 0.14, "Sn": -0.04}, "spin_polarisation_at_fermi_level_percent": -1, "with_spin_orbit": {"sizes_of_spin_moments_μB": {"Mn": 4.11}, "net_spin_moment_μB_per_formula_unit": 8.76}, "without_it_on_the_same_k_points": {"sizes_of_spin_moments_μB": {"Mn": 4.12}, "net_spin_moment_μB_per_formula_unit": 8.77}, "list_of_orders": [{"order": "parallel spins", "energy_meV_per_magnetic_atom": 0}, {"order": "spins opposed in 5/9 of the Mn–Mn pairs at 4.44 Å and 1/3 at 4.46 Å", "energy_meV_per_magnetic_atom": 19.0}, {"order": "spins opposed in 1/3 of the Mn–Mn pairs at 4.44 Å and all at 4.46 Å", "energy_meV_per_magnetic_atom": 25}, {"order": "spins opposed in 2/3 of the Mn–Mn pairs at 4.44 Å and 1/3 at 4.46 Å", "energy_meV_per_magnetic_atom": 25}]}, "ground_state": {"method": "r²SCAN", "program": "dft", "energy_above_hull_meV_per_atom": 9}, "notes_on_the_results": {"notes": ["By their coarse meshes of k-points, the list's energies can be several meV off.", "The polarisation is averaged over about 0.1 eV, and is negative since it favours the minority spin.", "This is the lowest state found from nine collinear starts. The list's distances and energies, per Mn, are from rougher runs with fewer k-points, on the structure relaxed from parallel spins. With the two compared states relaxed and with the full k-points, the best other state lies 14.9 meV per Mn higher. The list leaves out further states, from +27 up."]}}